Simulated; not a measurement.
{"formula": "Ag2InGaTe4", "space_group": "I-4", "property": "point defect", "of": {"defect": "V on Ga's site"}, "method": {"name": "r²SCAN+rVV10 supercell at one k-point, searched from several starting structures in PBEsol, corrected for its size, and set against HSE06's band edges", "program": "VASP 6.6.1, with our DFT code for the band edges and the permittivity, and pydefect 0.10.1 for the correction", "known_error": "Twenty-nine levels of Ti to Cu, nearly all in tetrahedral semiconductors, were 0.2 eV from measured ones on average, but both in gaps of over 3.5 eV were 0.8 too high; formation energies were 0.5 eV off for Schottky and Frenkel pairs, nearly all in halides, and a like calculation of neutral oxygen vacancies was 0.8 eV off."}, "notes": ["Charges from +2 to −2 were calculated, in a supercell of 48 atoms whose images lie 11.9 Å apart. There, at one mean-value k-point, away from Γ, VASP relaxed 27 defect structures with PBEsol, and then, with r²SCAN+rVV10, the best at each charge that the defect held. A relaxation stops, often at its first step in the second functional, once it is predicted to gain under 4 meV more in the first or 8 meV in the second, and that gain is counted. One that runs out of steps may have up to 50 meV left. The size correction (after Kumagai and Oba) uses a static permittivity of 11.9 to 12.5 by axis.", "The remaining notes are on the crystal's structure and ground state.", "r²SCAN+rVV10 puts Cu's and Ag's filled d levels too high, so such a compound's gap is typically 0.6 to 1.1 eV too narrow, and can close.", "With spin–orbit coupling a gap in r²SCAN+rVV10 is usually too narrow, so it needn't be nearer the real one than the gap without."], "caution": "Some of these results are doubtful; see the notes after them.", "values": {"host_band_gap_eV": 1.13, "stable_charges": [0, -1], "further_charges_may_be_stable": true, "transition_levels": [{"charges": "0/-1", "above_valence_band_eV": 1.1, "below_conduction_band_eV": 0.03}], "formation_energy_with_fermi_level_at_valence_band_top_eV": {"+2": 1.29, "+1": 0.8, "0": 0.78, "-1": 1.88, "-2": 3.93}, "formation_energy_with_fermi_level_in_mid_gap_eV": 0.78, "growth_for_these_energies": {"favours_the_defect": "most", "chemical_potentials_from_elements_at_0_K_eV": {"V": -1.15, "Ga": -0.72}, "in_equilibrium_with": ["elemental Ag", "solid AgGaTe₂ from the Materials Project", "solid VTe₂ (structure by analogy)"]}, "unpaired_electrons": {"0": 2, "-1": 3}}, "structure": {"cell": {"a": 6.398, "c": 12.418}, "sites": [["Ag", "2a", 0, 0, 0], ["Ag", "2c", 0, 0.5, 0.25], ["In", "2b", 0, 0, 0.5], ["Ga", "2d", 0, 0.5, 0.75], ["Te", "8g", 0.2373, 0.2573, 0.8697]], "relaxed_in": "r²SCAN+rVV10", "starting_structure": "a calculated one from the Materials Project"}, "ground_state": {"method": "r²SCAN+rVV10", "program": "our DFT code", "energy_above_hull_meV_per_atom": 2, "magnetic_order": "none"}, "notes_on_the_results": {"notes": ["Aligned by the mean electrostatic potential, HSE06's valence-band top lies 0.27 eV below r²SCAN+rVV10's, and its conduction-band bottom 0.20 eV above r²SCAN+rVV10's, whose gap is 0.67 eV with the supercell's settings. These values leave out spin–orbit coupling, which narrows the ground state's gap by 0.19 eV. Unless it is said below, a deep level stays put while those edges move, so its depth changes by that edge's shift.", "No positive state was found to be stable in the gap (though the crossing (+1/0) lies only 0.02 eV inside the valence band).", "At a charge of 0, with two unpaired electrons and 86% of the atoms' spin on one V, it has 4 Te at 2.64 Å, where Ga had 4 Te at 2.63 Å. At a charge of −1, with three unpaired electrons and 89% of the atoms' spin on one V, it has 4 Te at 2.68 Å, where Ga had 4 Te at 2.63 Å.", "These energies put the crystal 2 meV per atom above its competing phases of other formulas, which is within the functional's error, so it is taken as level with them, which narrows the chemical potentials' range or fixes them.", "Where V has a partly filled d or f shell, its levels are less sure, since r²SCAN misplaces such a shell. At a charge of −2 a state with two unpaired electrons lay lowest in PBEsol, but had some of its charge in a band. So the one that was kept, with four unpaired electrons, may be an excited state, and that charge more stable than it seems.", "At a charge of −2, where it isn't stable, the last carriers may be the band's own, which only so small a cell holds near the defect. The level (0/−1) lies inside r²SCAN's own conduction band, and would leave the gap if it moved with that edge to HSE06's. The level (0/−1) lies so near the conduction-band bottom that the charge −1 may not be stable. Only the nearest neighbours are listed, so longer bonds may be left out."]}, "run_times": {"this_property": ["Our DFT code, r²SCAN single point, 2 runs (8 atoms): 10 s (36 k-points) and 18 s (144 k-points) on 4 vCPUs (AMD EPYC).", "Our DFT code, r²SCAN single point with band energies, 3 runs (8 atoms): from 9 s (75 k-points, bands at 4 k-points) to 27 s (5×5×5 k-mesh, bands at 80 k-points) on 4 vCPUs (AMD EPYC), summing to 49 s.", "Our DFT code, HSE06 single point, 2 runs (8 atoms, 75 k-points): 35 to 38 s each on 16 vCPUs (AMD EPYC).", "Our DFT code, r²SCAN DFPT Γ-point phonons, permittivity and Born charges with their ground state (8 atoms, 144 k-points, further k-points of its own for the field's response): 1.9 min on 16 vCPUs (AMD EPYC).", "pydefect, finite-size charge corrections, 25 runs: 2 to 4 s each on 4 vCPUs (AMD EPYC), summing to 73 s.", "Its runs, timed or not, include those on the perfect crystal, and any on an element, but not those behind its hull of competing phases."]}}